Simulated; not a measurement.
{"formula": "Ti4VRh3", "space_group": "I4/mmm", "property": "surface energy and work function", "of": {"face": "(1 0 0)", "termination": "Ti4VRh3, with Ti4VRh3 at 2.18 Å beneath it as cut"}, "method": {"name": "r²SCAN on a slab", "program": "dft", "known_error": "In our r²SCAN tests, work functions were 0.2 eV too low on average and up to 0.7 (37 faces of 16 crystals), and five elements' mean surface energies within 21% of measurement; compounds' are untested."}, "notes": ["The surface stress is rough: in our test on one face of a metal, it went from 0.8 to 1.9 N/m with the mesh and the thickness.", "The slab is bare and stoichiometric. A learned potential (PET-OMat) chose its cut and starting positions, from which r²SCAN relaxed it. A reconstruction may have been missed, and no other thickness was tried."], "structure": {"cell": {"a": 4.355, "c": 12.296}, "sites": [["Ti", "8g", 0, 0.5, 0.1222], ["V", "2a", 0, 0, 0], ["Rh", "2b", 0, 0, 0.5], ["Rh", "4e", 0, 0, 0.2514]], "relaxed_in": "r²SCAN", "starting_structure": "a guess, made by putting other elements into another crystal's structure, and relaxing or resizing it with learned potentials", "slab": {"atoms": 40, "thickness_A": 10.9, "surface_cell": {"a": 4.36, "b": 12.3, "gamma": 90.0}}}, "values": {"surface_energy_J_per_m2": 2.32, "work_function_eV": 4.43, "tensile_surface_stress_averaged_over_directions_N_per_m": 2.6, "outer_atoms_move_out_from_slab_middle_A": {"Rh": -0.16, "Ti": 0.02, "V": 0.05}}, "ground_state": {"method": "r²SCAN", "program": "dft", "energy_above_hull_meV_per_atom": 0, "magnetic_order": "none"}, "notes_on_the_results": {"notes": ["The cut breaks 22.4 Ti–Rh (2.65 to 2.70 Å), 14.9 Ti–Ti (3.08 Å), 7.5 Rh–Rh (3.08 Å), 7.5 Ti–V (2.65 Å) and 7.5 V–Rh (3.08 Å) bonds per nm², for the two new faces together."]}, "run_times": {"this_property": ["The learned potential PET-OMat, first guess at the structure, which DFT may not use (8 atoms): 9 s on 4 vCPUs (AMD EPYC).", "The learned potential PET-OMat, screening and relaxations of candidate slabs, 3 runs (at most 112 atoms): from 47 s (1 face) to 2.2 min (14 faces) on 16 vCPUs (AMD EPYC), summing to 3.9 min.", "r²SCAN relaxation in a fixed cell, 6 runs (cell with vacuum): from 11 s (24 atoms, 81 k-points, 4 steps) to 4.5 min (48 atoms, 30 k-points, 11 steps) on 16 vCPUs, summing to 11 min.", "r²SCAN single point, 7 runs: from 15 s (24 atoms, 169 k-points, cell with vacuum) to 3.2 min (48 atoms, 56 k-points, cell with vacuum) on 16 vCPUs, summing to 8.5 min.", "r²SCAN single point, 3 runs (8 atoms): from 43 s (1,859 k-points) to 68 s (1,664 k-points) on 4 vCPUs (AMD EPYC), summing to 2.8 min.", "Together these used 6.3 vCPU-hours.", "These runs were for 6 cuts of its faces together."]}}